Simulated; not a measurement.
{"property": "XPS core-level shifts at a defect", "host": "diamond", "formula": "C", "space_group": "Fd-3m", "defect": "Mg on a site of C next to Sn on a site of C", "symbol": "Mg_C–Sn_C(-2)", "charge": -2, "series": ["Core-level shifts of Mg in diamond", "Core-level shifts of Sn in diamond", "Core-level shifts of the host's atoms around a guest on a site of C next to Sn on a site of C in diamond"], "method": "Every value is calculated by DFT, and not measured, in the plane-wave PAW program VASP 6.6.1. The cell has 216 sites, on a lattice from r²SCAN in our DFT code, with one mean-value k-point, a cutoff of 410 eV and the PAW files C, Mg_GW and Sn_d. The start is the lowest state of this charge in an earlier search of many sites, shapes and spins, in r²SCAN and HSE06. Its relaxation is in the meta-GGA r²SCAN, as a closed shell. That state's bonds, charges and core levels are used to choose at most three atoms, within 5.5 Å of the defect. On that structure, r²SCAN, the screened hybrid HSE06 and the GGA PBEsol give each one's binding energy as the difference of two total energies (ΔSCF), without and with a whole core hole. Its electron leaves the cell, the valence electrons relax, and the atoms and the other core electrons are held. The hole has no spin, and there is no spin–orbit coupling. Such an energy holds a constant of the PAW file, so only its shift is given, from a reference in the same supercell. Our own code aligns each cell with the perfect one by its far atoms' core levels, and takes out the potential of a charged defect's images, as Kumagai and Oba's point charges (Phys. Rev. B 89, 195205) in the crystal's calculated static permittivity. The warm-ups start from neutral atoms' density, which in a charged cell draws a harmless warning from VASP's mixer (BRMIX).", "definitions": "A positive shift is to a higher binding energy. It's that between two peaks of one sample, with one Fermi level, in the limit of few defects. A defect that moves the Fermi level also moves all the peaks together, which isn't counted. A charged defect's own potential is counted, with no screening by free carriers or by a nearby defect of the other sign. The initial-state part is from the Kohn–Sham core level in the ground state, and the screening part is the rest, which is negative where the electrons screen the hole better than at the reference. The final state is the one that an SCF with a closed shell reached, and there are no satellites, widths or intensities. Few atoms lie beside a dilute defect, so a shift doesn't show that its peak could be seen. A small v is a vacancy.", "lab_check": "This method missed its lab check, whose mark was a mean miss of 25%. On 36 shifts of a host's atom with one or two known bonds changed, r²SCAN's mean miss was 0.63 eV, or 56% of the measured shifts' mean size (59% in HSE06 and 52% in PBEsol). Of the 34 that were measured at 0.3 eV or more, it gave 33 the right sign and 1 almost no shift, but it gave the smaller shift of Si–H in silicon the wrong sign. All are lines of O, C, Si, Ge or As, so no metal's line was checked, and none was measured at a lone defect in a bulk crystal. They are of the same bond at a surface, at an interface or in a film, where its strain, screening and charge differ. Our shift was too large in 13 of the 14 where our defect was charged (mostly O–H), and too small in 15 of the 22 where it was neutral. On 6 shifts between two forms of a guest, mostly in heavily doped or implanted samples, r²SCAN's mean miss was 2.55 eV (89%), with every sign right. Most of that miss is from two shifts in SiO₂ between forms of opposite charge, which it made about 2.5 times too large.", "known_error": "In our tests in r²SCAN, a cell about twice as large moved 35 shifts at 16 charged defects by a mean 0.02 eV (1.5% of their mean size) and at most 0.08, and 12 shifts at 6 neutral ones by a mean 0.04 eV (6%) and at most 0.15, at a deep defect in silicon. A cutoff of 600 eV with harder PAW files for the light elements moved 20 shifts by a mean 0.01 eV (0.7%). Like atoms' core levels in the perfect cells differ by up to 0.04 eV, and mostly by under 0.01, so a shift of under 0.1 eV means little. Searching 61 defects again, with three times the random moves, found a lower state at 7 of their 183 stable charges (4%).", "notes": ["A list of an atom's neighbours stops at twelve or fourteen, and may skip mere contacts, so more atoms can lie within its range of lengths.", "With one k-point, atoms that should be alike beside a deep defect in silicon can differ in their places and shifts, and the most shifted of them is the one given. This host has shown the same error.", "In our test on one pair of gas molecules, the frozen core of this PAW file for Mg made the Mg 2p shift 13% larger than all-electron ΔSCF's in PySCF."], "lines": [{"line": "Mg 2p", "atom": "Mg1", "which": "the defect's own Mg", "neighbours_in_r²SCAN": "9 C at 1.81 to 2.24 Å and 1 Sn at 2.29 Å", "against": "the line of Mg_C(-2) in the same crystal", "shift_eV": {"r²SCAN": 2.18, "HSE06": 2.19, "PBEsol": 2.08}, "agreement_between_methods": "The three methods agree on the sign. They span 0.11 eV, or 5% of their mean size.", "parts_in_r²SCAN_eV": {"initial_state": 2.13, "screening": 0.05}, "alignment_and_images_included_in_r²SCAN_eV": 0.21, "reference_sites_in_r²SCAN": [{"neighbours": "14 C at 1.83 to 2.56 Å"}]}, {"line": "Sn 3d", "atom": "Sn2", "which": "the defect's own Sn", "neighbours_in_r²SCAN": "6 C at 1.98 to 2.35 Å and 1 Mg at 2.29 Å", "against": "the line of Sn_C(0) in the same crystal", "shift_eV": {"r²SCAN": -2.26, "HSE06": -2.26, "PBEsol": -2.21}, "agreement_between_methods": "The three methods agree on the sign. They span 0.05 eV, or 2% of their mean size.", "parts_in_r²SCAN_eV": {"initial_state": -2.28, "screening": 0.02}, "alignment_and_images_included_in_r²SCAN_eV": -1.21, "reference_sites_in_r²SCAN": [{"neighbours": "4 C at 1.88 Å"}]}, {"line": "C 1s", "atom": "C3", "which": "the C whose bonds the defect changes most, or one of several such, which is on or near a site of its own, 1.7 Å from the nearest part of the defect", "neighbours_in_r²SCAN": "2 C at 1.42 Å, 1 Mg at 1.81 Å and 1 Sn at 2.04 Å", "against": "the line of C in the perfect crystal", "shift_eV": {"r²SCAN": -6.86, "HSE06": -7.06, "PBEsol": -6.56}, "agreement_between_methods": "The three methods agree on the sign. They span 0.50 eV, or 7% of their mean size.", "parts_in_r²SCAN_eV": {"initial_state": -6.38, "screening": -0.48}, "alignment_and_images_included_in_r²SCAN_eV": -1.0, "reference_sites_in_r²SCAN": [{"neighbours": "4 C at 1.54 Å"}]}], "structure_in_r²SCAN": {"shape": "One Mg lies between the sites, with 9 C at 1.81 to 2.24 Å and 1 Sn at 2.29 Å. One Sn lies 0.42 Å from a 4-fold site of C, with 6 C at 1.98 to 2.35 Å and 1 Mg at 2.29 Å. A 4-fold site of C is empty, 1.19 Å from the Mg and 1.12 Å from the Sn. Those two atoms are 2.29 Å apart. Of the host's other atoms, these have drawn apart: C–C from 1.54 to 2.40 Å.", "largest_force_eV_per_Å": 0.03, "triplet_above_the_closed_shell_at_this_structure_and_k_point_eV": 1.36, "nearest_and_most_shifted_atoms": {"columns": "atom, x, y and z (Å from the defect's middle), and initial-state shift (eV; C 1s, Mg 2p and Sn 3d) from its own site in the perfect crystal, or for one of the defect's own atoms from its reference", "rows": ["Mg1 0.722 -0.543 0.725 +2.13", "Sn2 -0.674 0.616 -0.677 -2.28", "C3 0.694 1.262 0.689 -6.38", "C4 0.923 -1.053 -1.115 -3.28", "C5 -1.116 -1.053 0.922 -3.30", "C6 1.993 -0.271 1.999 -4.36", "C7 -0.123 -1.920 1.774 -0.87", "C8 1.774 -1.918 -0.122 -0.85", "C9 -1.939 -0.238 -1.940 -2.83", "C10 0.120 1.869 -1.992 -3.43", "C11 -1.991 1.868 0.118 -3.39", "C12 0.909 -1.002 2.714 -1.25", "C13 2.712 -1.002 0.907 -1.23", "C14 0.829 -2.775 0.829 -0.66", "C15 1.774 -0.079 -1.884 -1.47", "C16 -1.884 -0.079 1.773 -1.47", "C17 1.732 1.840 -0.082 -2.14"]}, "references": {"Mg_C(-2)": "One Mg lies on a 4-fold site of C, with 12 C at 1.83 to 2.56 Å.", "Sn_C(0)": "One Sn lies on a 4-fold site of C, with 4 C at 1.88 Å."}, "primitive_cell_Å": ["0.0000 1.7799 -1.7799", "-1.7799 -1.7799 0.0000", "0.0000 1.7799 1.7799"], "supercell_matrix": [[-3, 0, 3], [-3, 0, -3], [-3, -6, -3]], "nearest_image_Å": 10.7}, "run_times": ["r²SCAN relaxation in VASP, with core levels and a triplet's single point, 3 runs (216 atoms): 354 to 530 s each on 16 vCPUs (AMD EPYC, Intel Xeon).", "r²SCAN relaxation of the perfect cell in VASP, with core levels and Bader charges (216 atoms): 156 s on 16 vCPUs (AMD EPYC).", "r²SCAN single point in VASP, and its Bader charges in critic2 (216 atoms): 141 s on 16 vCPUs (AMD EPYC).", "r²SCAN single points without a core hole and with each, in VASP, from a semilocal warm-up, 4 runs (216 atoms): 201 to 654 s each on 16 vCPUs (AMD EPYC, Intel Xeon).", "HSE06 single point without a core hole, in VASP, from a semilocal warm-up, 4 runs (216 atoms): 373 to 440 s each on 16 vCPUs (AMD EPYC).", "HSE06 single point with a core hole, in VASP, from a semilocal warm-up, 6 runs (216 atoms): 319 to 584 s each on 16 vCPUs (AMD EPYC, Intel Xeon).", "PBEsol single points without a core hole and with each, in VASP, from a semilocal warm-up, 4 runs (216 atoms): 91 to 342 s each on 16 vCPUs (AMD EPYC).", "PBEsol single point without a core hole, in VASP, from a semilocal warm-up (216 atoms): 80 s on 16 vCPUs (AMD EPYC)."]}